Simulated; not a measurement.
{"formula": "BaCoWO6", "space_group": "C2", "property": "effective masses", "method": {"name": "r²SCAN+U without spin–orbit coupling or phonons, as the bare bands' conductivity masses, averaged over each edge's carriers at 300 K", "program": "The DFT code and BoltzTraP2 26.3.1"}, "notes": ["A carrier's mass is the harmonic mean over directions.", "The distance to the next band is the least at one k-point, among the states within 0.1 eV of the edge.", "The moments are held in their order, which a real crystal may have lost at 300 K. Another order, even of nearly the same energy, can halve or double a heavy mass.", "Values are capped at 50 mₑ. A heavier mass is only rough, and the interpolation's noise can make it far too light.", "These masses can depend strongly on the U, and with the same U two codes differed by a quarter in one of our tests. Real carriers in such a crystal may hop as small polarons, which are left out.", "The remaining notes are on the crystal's structure and ground state.", "The crystal's structure is within 0.1 Å of space group P312.", "In our tests on oxides, the gap in r²SCAN with a U missed measured ones by 0.5 eV on average, and was about as often too wide as too narrow.", "r²SCAN+U can choose the wrong magnetic order, or give one to a crystal that really has none.", "With a U, an order of the d orbitals can distort a crystal far more than it really does."], "caution": "Some of these results are doubtful; see the notes after them.", "values": {"electron_mass_mₑ": 15, "electron_masses_by_direction_mₑ": {"along b": 10, "at 3° from the normal to the bc plane": 10, "at 3° from c": "over 50"}, "electron_density_of_states_mass_mₑ": 13, "effective_density_of_conduction_states_at_300_K_per_cm3": 1.2e+21, "distance_to_the_next_conduction_band_of_its_spin_eV": 0.02, "hole_mass_mₑ": 5.2, "hole_masses_by_direction_mₑ": {"at 16° from a": 3.2, "at 16° from the normal to the ab plane": 7.3, "along b": 7.6}, "hole_density_of_states_mass_mₑ": 4.2, "effective_density_of_valence_states_at_300_K_per_cm3": 2.1e+20, "distance_to_the_next_valence_band_of_its_spin_eV": 0.1}, "structure": {"cell": {"a": 5.112, "b": 8.775, "c": 5.726, "beta": 90.57}, "sites": [["Ba", "2a", 0, 0, 0], ["Co", "2b", 0, 0.6695, 0.5], ["W", "2b", 0, 0.3329, 0.5], ["O", "4c", 0.1028, 0.5031, 0.6887], ["O", "4c", 0.193, 0.8013, 0.6874], ["O", "4c", 0.2008, 0.1967, 0.6892]], "relaxed_in": "r²SCAN+U (U = 2.3 eV on Co and 3 eV on W)", "starting_structure": "a calculated one from the Alexandria database"}, "ground_state": {"method": "r²SCAN+U", "program": "dft", "energy_above_hull_meV_per_atom": 121, "magnetic_order": "antiferromagnetic"}, "notes_on_the_results": {"notes": ["Electrons: 10.3 mₑ along b, 10.5 at 3° from the normal to the bc plane and 100 at 3° from c, with a harmonic mean of 14.8. Their density-of-states mass, with all bands and valleys, is 13.1 mₑ. At the edge's own wavevector, the next band of its spin lies 0.21 eV higher. Among the states within 0.1 eV of the edge, that vertical distance falls to about 0.02 eV.", "The magnetic cell is twice as large as the crystal's primitive cell. That folds the bands, so the next band can be the same one, brought from another wavevector.", "The remaining notes are on the crystal's structure and ground state.", "The crystal's relaxation began in space group P312 with 9 atoms in the primitive cell, and didn't keep that symmetry."], "on_the_method": {"known_error": "We have no test on magnets or on bands as narrow as its electrons' and holes', whose masses depend strongly on the functional and the U, and whose real carriers often hop as small polarons."}}, "run_times": {"this_property": ["r²SCAN+U single point with band energies, 5 runs (18 atoms, 180 k-points, spin-polarised): from 33 s (bands at 38 k-points) to 2.1 min (bands at 320 k-points) on 16 vCPUs (AMD EPYC), summing to 6.8 min.", "BoltzTraP2, band interpolation and Boltzmann transport (18 atoms, 14 bands, 361 irreducible k-points): 11 s on 4 vCPUs (AMD EPYC).", "Together these used 1.8 vCPU-hours."]}}